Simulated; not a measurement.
{"formula": "ZnAuF5", "space_group": "P-1", "property": "Seebeck coefficient against doping and temperature", "of": {"carriers": "holes"}, "method": {"name": "Boltzmann equation at a constant relaxation time, on HSE06's bands with spin–orbit coupling, as our own script fitted them to its levels and r²SCAN's", "program": "The DFT code and BoltzTraP2 26.3.1", "known_error": "In our only tests with gaps over 1 eV in r²SCAN, on three oxides and TiCoSb, whose gaps reach 2.2 eV, it fell short of all 14 measured coefficients, typically by a third."}, "notes": ["BoltzTraP2 interpolated the bands from 478 k-points that symmetry leaves distinct, and misses further points near the edges by about 1 meV.", "Each mass is that of one parabolic band with as many holes and the same conductivity or Seebeck coefficient.", "The values without an axis are for grains of all orientations side by side. In so low a symmetry the axes are the conductivity's principal ones, which are found anew at each doping and temperature.", "While one sign of carrier conducts, the coefficient depends on how the relaxation time changes with energy, and not on its length. The second set of values has scattering in proportion to the density of states, which in doped crystals missed measurements by more, nearly always falling short, and sometimes had the wrong sign.", "Doping only moves the Fermi level in the static crystal's bands, which is crude at 10²¹ per cm³. Phonon drag and polarons are left out, and whether the crystal can be so doped or so heated isn't calculated.", "The remaining notes are on the crystal's structure and ground state.", "In our tests on compounds of Rh, Ir, Pd, Pt or Au with oxygen or a halogen, the gap in r²SCAN was typically 30 to 50% narrower than HSE06's, which may itself be too wide."], "caution": "Some of these results are doubtful; see the notes after them.", "structure": {"cell": {"a": 3.826, "b": 4.987, "c": 5.479, "alpha": 91.11, "beta": 98.07, "gamma": 109.31}, "sites": [["Zn", "1a", 0, 0, 0], ["Au", "1g", 0, 0.5, 0.5], ["F", "1d", 0.5, 0, 0], ["F", "2i", 0.1414, 0.3699, 0.8165], ["F", "2i", 0.1875, 0.2345, 0.3429]], "relaxed_in": "r²SCAN", "starting_structure": "a calculated one, made by putting other elements into a structure from the Materials Project or the Crystallography Open Database and relaxing it with the learned potential PET-OMat"}, "values": {"net_doping_per_cm3": [1e+18, 1e+19, 1e+20, 1e+21], "seebeck_coefficient_microvolt_per_K": {"300 K": [669, 471, 280, 116], "600 K": [756, 558, 360, 168], "900 K": [789, 591, 393, 195]}, "seebeck_coefficient_with_scattering_by_density_of_states_microvolt_per_K": {"300 K": [574, 377, 195, 83], "600 K": [705, 507, 314, 148], "900 K": [761, 563, 366, 178]}, "seebeck_coefficient_by_axis_microvolt_per_K": {"best conducting": {"300 K": [677, 479, 288, 124], "600 K": [765, 567, 370, 177], "900 K": [796, 597, 399, 200]}, "second": {"300 K": [654, 456, 264, 89], "600 K": [723, 524, 327, 132], "900 K": [760, 561, 363, 170]}, "third": {"300 K": [647, 450, 258, 100], "600 K": [739, 541, 344, 155], "900 K": [781, 583, 385, 186]}}, "conductivity_over_relaxation_time_1e18_per_ohm_m_s": {"300 K": [0.013, 0.13, 1.3, 12], "600 K": [0.011, 0.11, 1.1, 10], "900 K": [0.0098, 0.098, 0.97, 9.2]}, "conductivity_over_relaxation_time_by_axis_1e18_per_ohm_m_s": {"best conducting": {"300 K": [0.026, 0.26, 2.6, 25], "600 K": [0.025, 0.25, 2.5, 24], "900 K": [0.022, 0.22, 2.2, 21]}, "second": {"300 K": [0.0076, 0.075, 0.73, 5.9], "600 K": [0.0054, 0.054, 0.53, 4.4], "900 K": [0.004, 0.04, 0.39, 3.4]}, "third": {"300 K": [0.0049, 0.049, 0.47, 3.5], "600 K": [0.0036, 0.036, 0.35, 3.1], "900 K": [0.0029, 0.029, 0.29, 2.6]}}, "fermi_level_below_the_valence_band_top_eV": {"300 K": [-0.13, -0.07, 0.0, 0.09], "600 K": [-0.32, -0.2, -0.08, 0.06], "900 K": [-0.54, -0.36, -0.18, 0.02]}, "conductivity_mass_in_electron_masses": {"300 K": [2.2, 2.2, 2.2, 2.4], "600 K": [2.5, 2.5, 2.5, 2.7], "900 K": [2.9, 2.9, 2.9, 3.1]}, "seebeck_mass_in_electron_masses": {"300 K": [3.9, 3.9, 4.0, 4.3], "600 K": [3.8, 3.8, 3.8, 3.6], "900 K": [3.3, 3.3, 3.3, 3.1]}, "highest_power_factor_over_relaxation_time_1e10_W_per_m_K2_s": {"300 K": 16, "600 K": 30, "900 K": 35}, "doping_at_that_power_factor_per_cm3": {"300 K": 7e+20, "600 K": 9e+20, "900 K": 1e+21}, "seebeck_coefficient_at_that_power_factor_microvolt_per_K": {"300 K": 141, "600 K": 174, "900 K": 195}, "gap_of_these_bands_eV": 3.89}, "ground_state": {"method": "r²SCAN", "program": "dft", "energy_above_hull_meV_per_atom": 11, "magnetic_order": "none"}, "notes_on_the_results": {"notes": ["The bands are r²SCAN's, corrected by a fit to HSE06's own levels at 77 k-points. Near the edges the fit misses a point that is left out of it by about 2 meV, on average.", "The bands have a gap of 3.89 eV, against a gap of 2.17 eV in r²SCAN with spin–orbit coupling.", "Within 0.3 eV of their top, the valence bands have maxima at the zone-boundary point k = (0.5, 0, 0) (one valley) and at the zone-boundary point k = (−0.5, 0.5, 0.5) (one valley, 0.03 eV lower). Here k is in the reciprocal axes of the conventional cell. Valleys with a barrier of under 15 meV between them count as one.", "The highest power factor is sought among the dopings of 10¹⁷ to 10²¹ per cm³ that give the coefficient the carriers' own sign, and leave the Fermi level within 0.5 eV of the gap. At 900 K it is still rising at one of those limits."]}, "run_times": {"this_property": ["r²SCAN+SOC single point with band energies, 5 runs (7 atoms, 90 k-points): from 7 s (bands at 31 k-points) to 13 s (bands at 153 k-points) on 16 vCPUs (AMD EPYC), summing to 51 s.", "Gaussian-process model of a hybrid's correction to the bands, 3 runs: 2 s each on 4 vCPUs, summing to 6 s.", "HSE06+SOC single point with band energies, 2 runs (7 atoms, 60 k-points, light settings): 25 s (bands at 20 k-points) and 34 s (bands at 26 k-points) on 16 vCPUs (AMD EPYC).", "BoltzTraP2, band interpolation and Boltzmann transport (7 atoms, 6 bands, 478 irreducible k-points): 7 s on 4 vCPUs (Intel Xeon).", "BoltzTraP2, band interpolation and search for valleys (7 atoms, 6 bands, 478 irreducible k-points): 2 s on 4 vCPUs (Intel Xeon).", "Together these used 30 vCPU-minutes."]}}